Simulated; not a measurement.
{"formula": "ZnAl2S4", "space_group": "I-4", "property": "surface energy and band edges", "of": {"face": "(1 1 0)", "terminations": ["half a plane of AlS2, with ZnAlS2 at 1.88 Å beneath it as cut", "half a plane of AlS2, with ZnAlS2 at 1.88 Å beneath it as cut"]}, "method": {"name": "r²SCAN on a slab, with HSE06 for the band edges that are marked so", "program": "dft", "known_error": "In our tests on ten faces, ionisation energies were on average 0.4 eV off in HSE06 and 0.8 in r²SCAN, and up to 1.1 and 1.7 too low (MgO), and seven faces' affinities 0.3 and 0.4 eV off on average, and up to 0.9 and 1.2; the surface energy is untested."}, "notes": ["The band edges are the crystal's own, and leave out the face's states in the gap, which either side may hold.", "The cut leaves half of one plane on each side, and a face that ends in a whole plane can have very different values.", "The cut breaks 5.1 Al–S (2.26 Å) and 2.6 Zn–S (2.35 Å) bonds per nm², for the two new faces together.", "The slab's two sides end in the same planes, but their atoms may lie differently, so its energy and stress are their means, and any pair of numbers has one for each.", "The slab is bare and stoichiometric. A learned potential (PET-OMat) chose its cut and starting positions, from which r²SCAN relaxed it, with its middle held. A reconstruction may have been missed.", "The remaining notes are on the crystal's structure and ground state.", "The gap in r²SCAN is typically 20 to 30% too narrow, by our tests."], "caution": "Some of these results are doubtful; see the notes after them.", "structure": {"cell": {"a": 5.314, "c": 10.348}, "sites": [["Zn", "2a", 0, 0, 0], ["Al", "2b", 0, 0, 0.5], ["Al", "2c", 0, 0.5, 0.25], ["S", "8g", 0.2434, 0.2433, 0.6291]], "relaxed_in": "r²SCAN", "starting_structure": "a calculated one from the Open Quantum Materials Database", "slab": {"atoms": 84, "thickness_A": 22.5, "surface_cell": {"a": 6.39, "b": 12.4, "gamma": 101.3}}}, "values": {"mean_surface_energy_J_per_m2": 0.81, "ionisation_energy_eV": [7.51, 7.53], "electron_affinity_eV": [3.84, 3.86], "ionisation_energy_hse06_eV": [7.98, 8.01], "electron_affinity_hse06_eV": [3.69, 3.72], "filled_surface_states_above_valence_top_eV": 1.17, "empty_surface_states_below_conduction_bottom_eV": 0.12, "mean_tensile_surface_stress_averaged_over_directions_N_per_m": 0.0, "outer_atoms_move_out_from_slab_middle_A": [{"S": 0.1, "Al": -0.31}, {"S": 0.09, "Al": -0.31}]}, "ground_state": {"method": "r²SCAN", "program": "dft", "energy_above_hull_meV_per_atom": 0, "magnetic_order": "none"}, "notes_on_the_results": {"notes": ["Another cut of this face gives 0.84 J/m².", "Another cut of this face, which the learned potential puts about as low or lower, wasn't calculated to the end or failed a check."]}, "run_times": {"this_property": ["The learned potential PET-OMat, first guess at the structure, which DFT may not use (7 atoms): 9 s on 4 vCPUs (AMD EPYC).", "The learned potential PET-OMat, screening and relaxations of candidate slabs, 4 runs (at most 128 atoms): from 62 s (1 face) to 6.2 min (13 faces) on 16 vCPUs, summing to 10 min.", "r²SCAN single point, 21 runs: from 10 s (42 atoms, 9 k-points, cell with vacuum) to 3.5 min (42 atoms, 81 k-points, cell with vacuum) on 16 vCPUs, summing to 14 min.", "r²SCAN single point, 7 runs: from 6 s (7 atoms, 112 k-points) to 17 s (42 atoms, 4 k-points, cell with vacuum) on 4 vCPUs (AMD EPYC), summing to 65 s.", "r²SCAN relaxation in a fixed cell, 6 runs (cell with vacuum): from 21 s (42 atoms, 9 k-points, 6 steps) to 85 s (56 atoms, 6 k-points, 5 steps) on 16 vCPUs (AMD EPYC), summing to 4.1 min.", "r²SCAN single point with band energies, 3 runs (cell with vacuum): from 36 s (56 atoms, 9 k-points, bands at 20 k-points) to 79 s (84 atoms, 8 k-points, bands at 17 k-points) on 16 vCPUs (AMD EPYC), summing to 3.0 min.", "r²SCAN single point with band energies, 2 runs (7 atoms, bands at 1 k-point): 4 s (4×4×4 k-mesh) and 8 s (32 k-points) on 4 vCPUs.", "HSE06 single point with band energies (7 atoms, 32 k-points, bands at 2 k-points): 7 s on 16 vCPUs (AMD EPYC).", "HSE06 single point, 3 runs (cell with vacuum): from 22 s (42 atoms, 4 k-points) to 57 s (56 atoms, 4 k-points) on 16 vCPUs (AMD EPYC), summing to 1.8 min.", "Together these used 9.0 vCPU-hours.", "These runs were for 6 cuts of its faces together."]}}